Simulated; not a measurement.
{"formula": "Mg3Ga9Al2", "space_group": "Immm", "property": "optical response and colour of a metal", "method": {"name": "r²SCAN", "program": "dft", "known_error": "In our tests on 21 metals, its reflectance near 633 nm missed the measured one by 4 percentage points in the median, but by 19 to 28 in copper, TiN and AuAl₂, and in an earlier test by 38 in VN."}, "notes": ["The spectrum is that of independent particles, without local fields or spin–orbit coupling. The free electrons' damping isn't calculated, but taken as 0.1 eV. The transitions between bands are smeared by 0.1 eV, and their lifetimes, which would smooth peaks and dips, are left out.", "A reflectance is a flat surface's at normal incidence, and the colour is that of its mirror reflection in daylight. They and ε are means over polarisations. The film is free-standing and has that mean ε, and the sunlight is AM1.5G. The sphere is far smaller than the wavelength, and a value for a range is a mean over photon energy.", "The lowest plasmon is taken as the first energy at which ε₁ rises through zero with an ε₂ under 2, or under 5 if that zero is sharp. The strongest peak of energy loss can lie far higher. Over 8 eV ε₁ often grazes zero, so the plasmon can be many eV wide, and another zero could have counted. Its energy hasn't been tested against measurement."], "values": {"unscreened_plasma_energy_of_free_electrons_eV": 6.91, "least_unscreened_plasma_energy_over_polarisations_eV": 5.69, "polarisation_of_plasmon_and_onset": "along a", "lowest_plasmon_eV": 13.91, "interband_onset_eV": null, "reflectance_percent": {"450 nm": 80, "550 nm": 80, "633 nm": 77, "650 nm": 77}, "permittivity_at_633_nm": {"ε1": -29, "ε2": 39}, "interband_ε2": {"0.5 eV": 151, "0.75 eV": 103, "1 eV": 59, "1.25 eV": 49, "1.5 eV": 50, "2 eV": 37, "3 eV": 14, "5 eV": 2.5}, "plasmonic_quality_−ε1/ε2_at_633_nm": 0.74, "colour_CIELAB": {"L*": 91, "a*": -1, "b*": 0, "C*": 1}, "sunlight_absorbed_by_an_opaque_piece_percent": 20, "daylight_through_a_10_nm_film_percent": 9, "width_of_hyperbolic_range_eV": 0.0, "absorption_of_a_small_sphere_in_water_um2_per_um3": {"400 to 700 nm": 5.5, "700 to 1350 nm": 2.3}, "mean_interband_ε2_from_800_to_2500_nm": 76}, "structure": {"cell": {"a": 4.002, "b": 10.645, "c": 11.953}, "sites": [["Mg", "2a", 0, 0, 0], ["Mg", "4i", 0, 0, 0.3019], ["Ga", "2d", 0.5, 0, 0.5], ["Ga", "8l", 0, 0.2903, 0.1502], ["Ga", "8l", 0, 0.3792, 0.3524], ["Al", "4h", 0, 0.1875, 0.5]], "relaxed_in": "r²SCAN", "starting_structure": "a calculated one from the Alexandria database"}, "ground_state": {"method": "r²SCAN", "program": "dft", "energy_above_hull_meV_per_atom": 76, "magnetic_order": "none"}, "notes_on_the_results": {"notes": ["The free electrons' plasma energy is 6.91 eV (7.6 along a, 7.3 along b and 5.7 along c). The plasmon is given for light polarised along a, where the crystal conducts best. With the transitions between bands, the lowest plasmon lies at 13.91 eV, where that polarisation's ε₁ rises through zero and ε₂, with the free electrons' part, is 0.08.", "For light polarised along a, the ε₂ of the transitions between bands is already over 1 at 0.3 eV, the lowest energy that is looked at, so no onset is given. A clear window, in which it stays under 1 just above the plasmon, is looked for only where the plasmon lies under 5 eV.", "At 633 nm, by axis, ε is −5.0 + 44i along a, −50 + 33i along b and −33 + 41i along c. Depending on the polarisation, it reflects 67% along a, 86% along b and 79% along c, a contrast of 19 points.", "The absorption of a small sphere of it in water has no strong, clear peak between 0.5 and 5 eV, but rises to 44 μm² per μm³ by 5 eV. The sphere's plasmon needs ε₁ near −3.5 and a small ε₂."]}, "run_times": {"this_property": ["r²SCAN single point with independent-particle optics (14 atoms, 288 k-points, 144-point k-mesh for the optics, 154 bands, k·p interpolation between the k-points): 3.5 min on 4 vCPUs (AMD EPYC)."]}}